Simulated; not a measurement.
{"formula": "Cu3SbTe4", "space_group": "I-42m", "property": "plasma frequency and Fermi velocity", "method": {"name": "r²SCAN+rVV10", "program": "The DFT code and BoltzTraP2 26.3.1", "known_error": "In our tests on 28 metals, its plasma frequencies missed the measured ones by 13% in the median and were mostly too high, most of all in the magnets Fe and FeSn, at 1.7 and 2.6 times the measured."}, "notes": ["BoltzTraP2 interpolated the bands from 288 irreducible k-points. The sums over the Fermi surface are at 300 K, without spin–orbit coupling. The plasma frequency is Drude's, unscreened. All electrons are taken to have one mean free path λ, which isn't calculated. Correlations that make electrons heavier are left out.", "The remaining notes are on the crystal's structure and ground state.", "r²SCAN+rVV10 puts Cu's and Ag's filled d levels too high, so such a compound's gap is typically 0.6 to 1.1 eV too narrow, and can close."], "caution": "The crystal's structure or ground state is in some doubt; see the notes after the results.", "structure": {"cell": {"a": 6.049, "c": 11.995}, "sites": [["Cu", "2a", 0, 0, 0], ["Cu", "4d", 0, 0.5, 0.25], ["Sb", "2b", 0, 0, 0.5], ["Te", "8i", 0.2297, 0.2297, 0.136]], "relaxed_in": "r²SCAN+rVV10", "starting_structure": "a calculated one from the Alexandria database"}, "values": {"plasma_frequency_eV": 2.09, "rms_fermi_velocity_1e5_m_per_s": 4.31, "resistivity_times_mean_free_path_1e-16_ohm_m2": 51.1, "lowest_plasma_frequency_eV": 1.81, "highest_plasma_frequency_eV": 2.22, "resistivity_times_mean_free_path_along_best_axis_1e-16_ohm_m2": 45.7, "resistivity_times_mean_free_path_along_worst_axis_1e-16_ohm_m2": 67.0}, "ground_state": {"method": "r²SCAN+rVV10", "program": "dft", "energy_above_hull_meV_per_atom": 28, "magnetic_order": "none"}, "notes_on_the_results": {"notes": ["The plasma frequency is 2.22 eV in the ab plane and 1.81 along c, with a root mean square of 2.09.", "The resistivity times λ is 45.7 × 10⁻¹⁶ Ω m² in the ab plane and 67.0 along c, with a harmonic mean of 51.1.", "The remaining notes are on the crystal's structure and ground state.", "Learned potentials relaxed some other structures of this formula and put them higher, and DFT didn't calculate them, so one may still be lower."]}, "run_times": {"this_property": ["r²SCAN+rVV10 single point with band energies (8 atoms, 200 k-points, bands at 46 k-points): 17 s on 4 vCPUs (AMD EPYC).", "r²SCAN+rVV10 single point with band energies, 4 runs (8 atoms, 200 k-points): from 12 s (bands at 100 k-points) to 25 s (bands at 320 k-points) on 16 vCPUs (AMD EPYC), summing to 76 s.", "BoltzTraP2, band interpolation and Boltzmann transport, 3 runs (8 atoms, 4 bands): from 4 s (288 irreducible k-points) to 5 s (100 irreducible k-points) on 4 vCPUs (Intel Xeon), summing to 14 s.", "Together these used 22 vCPU-minutes."]}}